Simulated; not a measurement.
{"formula": "CaMgSi2O6", "space_group": "C2/c", "property": "point defect", "of": {"defect": "Si on Mg's site"}, "method": {"name": "r²SCAN supercell at one k-point, searched from several starting structures in PBEsol, corrected for its size, and set against HSE06's band edges", "program": "VASP 6.6.1, with our DFT code for the band edges and the permittivity, and pydefect 0.10.1 for the correction"}, "notes": ["Charges from +2 to 0 were calculated, in a supercell of 60 atoms whose images lie 9.6 Å apart. There, at one mean-value k-point, away from Γ, VASP relaxed eleven defect structures with PBEsol, and then, with r²SCAN, the best at each charge that the defect held. A relaxation stops, often at its first step in the second functional, once it is predicted to gain under 4 meV more in the first or 8 meV in the second, and that gain is counted. One that runs out of steps may have up to 50 meV left. The size correction (after Kumagai and Oba) uses a static permittivity of 6.0 to 7.0 by axis.", "The remaining notes are on the crystal's structure and ground state.", "The gap in r²SCAN is typically 20 to 30% too narrow, by our tests."], "caution": "Some of these results are doubtful; see the notes after them.", "values": {"host_band_gap_eV": 6.5, "stable_charges": [2, 1, 0], "further_charges_may_be_stable": true, "transition_levels": [{"charges": "+2/+1", "above_valence_band_eV": 4.67, "below_conduction_band_eV": 1.84}, {"charges": "+1/0", "above_valence_band_eV": 4.72, "below_conduction_band_eV": 1.78}], "formation_energy_with_fermi_level_at_valence_band_top_eV": {"+2": -6.72, "+1": -2.06, "0": 2.66}, "formation_energy_with_fermi_level_in_mid_gap_eV": -0.22, "growth_for_these_energies": {"favours_the_defect": "most", "chemical_potentials_from_elements_at_0_K_eV": {"Si": 0.0, "Mg": -1.8}, "in_equilibrium_with": ["the phases into which the crystal would decompose, in its place", "elemental Si", "solid CaSiO₃ from the Materials Project", "solid Ca₃Mg₅Si₈O₂₄ from the Materials Project", "solid SiO₂ from the Materials Project"]}, "opposite_growth": {"chemical_potentials_from_elements_at_0_K_eV": {"Si": -7.05, "Mg": -5.05}, "in_equilibrium_with": ["the phases into which the crystal would decompose, in its place", "O₂ gas at 1000 K and 1 bar", "solid CaSiO₃ from the Materials Project", "solid Ca₃Mg₅Si₈O₂₄ from the Materials Project", "solid Mg₂SiO₄ from the Materials Project"], "adds_to_formation_energy_eV": 3.8}, "unpaired_electrons": {"+2": 0, "+1": 1, "0": 0}, "capture_of_a_carrier": {"charge_before": 1, "captures": "hole", "zero_phonon_line_eV": 4.67, "relaxation_energy_eV": 2.53, "mean_phonon_energy_meV": 65, "huang_rhys_factor": 39.0, "classical_barrier_to_nonradiative_capture_eV": 0.45, "emission_peak_if_radiative_eV": 2.13, "emission_width_at_300_K_eV": 1.04}}, "structure": {"cell": {"a": 10.012, "b": 9.699, "c": 5.505, "beta": 110.84}, "sites": [["Ca", "4e", 0, 0.107, 0.25], ["Mg", "4e", 0, 0.7601, 0.25], ["Si", "8f", 0.1996, 0.417, 0.1987], ["O", "8f", 0.1143, 0.2751, 0.1114], ["O", "8f", 0.1272, 0.096, 0.6861], ["O", "8f", 0.1547, 0.4882, 0.4315]], "relaxed_in": "r²SCAN", "starting_structure": "a calculated one from the Materials Project"}, "ground_state": {"method": "r²SCAN", "program": "our DFT code", "energy_above_hull_meV_per_atom": 80, "magnetic_order": "none"}, "notes_on_the_results": {"notes": ["Aligned by the mean electrostatic potential, HSE06's valence-band top lies 0.84 eV below r²SCAN's, and its conduction-band bottom 0.30 eV above r²SCAN's, whose gap is 5.36 eV with the supercell's settings. Unless it is said below, a deep level stays put while those edges move, so its depth changes by that edge's shift.", "At a charge of +2, it has 4 O at 1.62 to 1.65 Å, where Mg had 4 O at 1.94 to 2.00 Å. At a charge of +1, with one unpaired electron and 51% of the atoms' spin on one Si, it has 4 O at 1.75 to 1.80 Å, where Mg had 4 O at 1.94 to 2.00 Å. At a charge of 0, it has 3 O at 1.79 to 1.87 Å, where Mg had 4 O at 1.94 to 2.00 Å (of which 1 O is now 2.58 Å away).", "These energies put the crystal 65 meV per atom above its competing phases of other formulas, so it is taken as level with them, which narrows the chemical potentials' range or fixes them.", "At a charge of +1 the defect can capture a hole from the valence-band top, which frees 4.67 eV. The atoms then move, by 4.4 amu^½ Å in mass-weighted distance, and give 2.53 eV to phonons, so the emission peaks at 2.13 eV. Of that relaxation, 0.51 eV is the correction for the cell's size, mostly for the ions' polarisation beyond it. The motion and its forces are only those within the cell. By the forces that set off that motion, the phonons' mean energy is 65 meV, and so the Huang–Rhys factor is 39. That makes the band 0.95 eV wide at half its height in the cold, and 1.04 eV at 300 K. The two states' parabolas cross 0.45 eV up, which is the classical barrier to capture without light. Any error in HSE06's gap passes into these energies. Stiff modes rule the phonons' mean energy, so the Huang–Rhys factor is a lower bound. The hole is taken from its band's edge, though by this method it first traps itself in this crystal, by 1.01 eV, which would lower the zero-phonon line by as much. In our tests in GaN, this method's emission peaks were 0.15 to 0.9 eV too low.", "No run was made at a negative charge, since the search stops where PBEsol shows no level of the defect's own for more electrons, so such a state isn't ruled out.", "O₂ is taken as no richer than at 1000 K and 1 bar, and all else is at 0 K. With the Fermi level less than 3.36 eV above the valence-band top its energy is below zero, so it would form until it had pushed the Fermi level back. No growth is in equilibrium with so unstable a crystal. Its own atoms' chemical potentials are on average 0.06 eV higher than those that are used, and one element's may be many times that, which would shift the formation energies, but not the levels.", "The charge +1 is stable by only 0.03 eV, which is within this method's error, so it may not be stable at all. Only the nearest neighbours are listed, so longer bonds may be left out. HSE06 often makes so wide a gap too narrow, by a few tenths of an eV or, in the widest, by over 2 eV, so levels may lie further from one edge or both than is given, and one just inside the true gap may be missed. The edges' error also passes into the formation energies of charged states, and of those with a shallow or localised carrier.", "The remaining notes are on the crystal's structure and ground state.", "The crystal lies 80 meV per atom above another structure of this formula, a measured one (COD 1000007) in space group C2/c too but with its atoms arranged differently."], "on_the_method": {"known_error": "This sort of defect wasn't checked systematically, but donors' levels deeper than 0.1 eV were 0.4 eV from measured ones on average, and anion vacancies' 0.6 eV; formation energies were 0.5 eV off for Schottky and Frenkel pairs, nearly all in halides, and a like calculation of neutral oxygen vacancies was 0.8 eV off."}}, "run_times": {"this_property": ["Our DFT code, r²SCAN single point (20 atoms, 36 k-points): 12 s on 4 vCPUs (AMD EPYC).", "Our DFT code, HSE06 single point with band energies (20 atoms, 24 k-points, bands at 1 k-point): 49 s on 16 vCPUs (AMD EPYC).", "Our DFT code, r²SCAN single point with band energies (20 atoms, 75 k-points, bands at 4 k-points): 17 s on 4 vCPUs (AMD EPYC).", "Our DFT code, r²SCAN DFPT Γ-point phonons, permittivity and Born charges with their ground state (20 atoms, 36 k-points, further k-points of its own for the field's response): 26 s on 16 vCPUs (AMD EPYC).", "pydefect, finite-size charge corrections, 10 runs: 2 to 3 s each on 4 vCPUs (AMD EPYC), summing to 28 s.", "Its runs, timed or not, include those on the perfect crystal, and any on an element, but not those behind its hull of competing phases."]}}